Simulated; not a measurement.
{"material": "amorphous Si₅₈Al₄₂ oxynitride with 28% N", "family": "silicate glasses and oxynitrides", "design": {"base": "Si", "second": "Al", "second_percent": 42, "third": null, "third_percent": 0, "fourth": null, "fourth_percent": 0, "nitrogen": 28}, "nominal_atomic_percent": {"Al": 16.34, "N": 17.11, "O": 43.99, "Si": 22.57}, "method": "One cell of this glass, which learned potentials quenched from the melt and DFT then relaxed. One cell's values scatter about the glass's. Springs kept the hot anions from pairing. So fast a quench leaves more disorder than a real glass has, and the composition may really crystallise or unmix. VASP then calculated the cells in r²SCAN+rVV10 at one k-point, without spin. A cell counts as relaxed if no force is over 0.15 eV/Å. A learned potential proposes how the ions follow a strain or a field, and directions in which it slides are pinned. That can leave one cell's modulus a fifth too high. The moduli are Voigt's averages, an upper bound. Neighbours are counted within 1.32 times the cation's usual distance to its three nearest anions, and their means are over the cations. The mean bond length averages each kind of bond's median. The formation energy is from the elements' crystals and molecules, whose runs had their own cutoff and k-meshes, with no correction. The electrons' responses are plain r²SCAN's. The spectrum is of independent electrons on a finer mesh, with the empty bands raised by HSE06's shift. Tauc's line is fitted where α is 30,000 to 200,000 per cm, and no gap is given where it ends well below the cells' lowest transitions. The index is at 633 nm, from ε∞ in a finite field, with that spectrum's dispersion.", "check_against_measurements": {"summary": "Against measurements on dense films and bulk glasses of oxides and oxynitrides, this method's mean error, and its root-mean-square error in a change, were: density 1% low and 5% (45 cases); Young's modulus 18% low and 21% (29 cases); index 1% high and 3% (34 cases); dielectric constant κ 3% low and 37% (76 cases); Tauc gap 13% low and 23% (31 cases, and 1 with no value). Over amorphous materials of all sorts, they were 1% high and 2% for 50 bond lengths, and 1% high and 13% for 53 coordination numbers. No formation energy or thermal conductivity was compared.", "properties": {"density": {"bar": "met", "least_change_taken_as_resolved": "12%"}, "Young's modulus": {"bar": "missed, with an error in a change of 21% (23% among films), against a bar of 11% and 64% for predicting no change", "least_change_taken_as_resolved": "26%"}, "refractive index": {"bar": "missed, with an error in a change of 4.1% among films, against a bar of 3.5% and 19% for predicting no change", "least_change_taken_as_resolved": "7%"}, "dielectric constant κ": {"bar": "missed, with an error in a change of 37% (45% among films), against a bar of 15% and 90% for predicting no change", "least_change_taken_as_resolved": "45%"}, "Tauc gap": {"bar": "missed, with an error in a change of 23%, against a bar of 9% and 39% for predicting no change", "least_change_taken_as_resolved": "26%"}, "mean bond length": {"bar": "missed, with an error in a change of 2.7% among films, against a bar of 2% and 22% for predicting no change", "least_change_taken_as_resolved": "4%"}, "mean coordination number": {"bar": "missed, with an error in a change of 13% (15% among films), against a bar of 10% and 69% for predicting no change", "least_change_taken_as_resolved": "17%"}}}, "atoms_in_the_cell": {"Al": 17, "N": 17, "O": 44, "Si": 22}, "density_g_per_cm3": 2.827, "youngs_modulus_gpa": 132.467, "mean_coordination": 4.205, "mean_bond_length_angstrom": 1.744, "formation_energy_ev_per_atom": -2.415, "static_dielectric_constant": 7.831, "refractive_index": 1.716, "tauc_gap_ev": 5.394, "bulk_modulus_gpa": 82.292, "shear_modulus_gpa": 53.773, "electronic_dielectric_constant": 2.89, "hse06_gap_between_levels_at_gamma_ev": 4.633, "failures": [], "structure_from_the_learned_potential": {"cubic_cell_side_angstrom": 10.59, "positions_angstrom": {"Al": [[0.266, 8.258, 9.735], [9.846, 1.226, 6.799], [6.268, 10.058, 1.022], [1.901, 10.126, 7.96], [7.611, 5.628, 5.771], [7.055, 1.821, 2.111], [5.724, 7.735, 7.083], [3.045, 8.975, 0.352], [8.707, 8.043, 6.475], [7.57, 5.989, 1.139], [1.233, 2.702, 2.503], [5.601, 7.752, 10.324], [9.098, 6.156, 8.755], [7.2, 2.494, 5.395], [1.743, 6.244, 0.95], [2.674, 7.197, 6.49], [1.328, 1.284, 5.327]], "N": [[2.223, 2.538, 6.284], [9.129, 7.986, 8.339], [0.648, 4.676, 5.279], [3.355, 7.12, 0.683], [5.669, 6.982, 8.696], [1.713, 9.456, 9.641], [7.884, 5.807, 10.008], [9.517, 2.202, 8.393], [0.695, 6.468, 9.978], [0.731, 10.568, 6.532], [10.183, 3.303, 2.961], [1.364, 9.162, 4.162], [4.201, 5.619, 3.114], [1.53, 1.515, 8.995], [0.769, 7.621, 6.385], [9.537, 9.022, 0.141], [6.027, 6.867, 1.361]], "O": [[6.162, 5.287, 4.886], [6.548, 1.857, 8.809], [2.471, 3.466, 3.706], [4.784, 9.199, 0.391], [2.106, 4.59, 1.546], [10.211, 3.444, 0.249], [10.059, 10.272, 2.57], [7.121, 7.475, 6.105], [2.084, 1.89, 1.211], [7.963, 0.383, 1.265], [3.777, 8.315, 3.084], [5.559, 9.485, 7.2], [2.479, 6.755, 4.757], [2.424, 5.957, 7.726], [4.507, 7.007, 5.961], [1.839, 9.865, 1.52], [8.448, 3.929, 5.208], [7.744, 5.425, 7.562], [4.255, 3.061, 1.833], [7.827, 3.195, 1.409], [4.288, 10.16, 4.991], [0.006, 0.846, 0.297], [8.993, 5.421, 1.919], [5.821, 4.302, 8.966], [1.285, 7.133, 2.399], [9.205, 6.452, 5.557], [5.644, 1.189, 1.131], [8.042, 1.325, 6.588], [9.381, 9.267, 5.468], [10.417, 5.535, 7.683], [3.401, 0.549, 7.46], [4.017, 2.806, 8.432], [6.012, 9.645, 2.777], [3.655, 4.646, 5.601], [3.802, 0.5, 2.702], [2.988, 8.898, 6.999], [5.967, 2.989, 6.543], [6.981, 8.972, 10.263], [1.368, 1.12, 3.576], [6.935, 1.898, 3.826], [8.303, 10.475, 8.668], [1.231, 3.918, 8.95], [3.433, 0.581, 0.003], [10.304, 2.137, 5.35]], "Si": [[7.99, 1.42, 8.29], [4.573, 9.856, 3.404], [4.626, 5.724, 4.855], [9.507, 10.429, 1.054], [0.182, 2.694, 9.447], [4.473, 6.895, 1.957], [2.245, 3.941, 5.337], [4.195, 9.959, 6.586], [1.04, 10.232, 2.891], [3.961, 1.464, 1.35], [3.392, 4.259, 2.487], [9.288, 3.853, 1.588], [6.667, 5.642, 8.844], [2.147, 7.753, 3.575], [8.401, 9.059, 9.473], [1.71, 0.624, 10.57], [0.394, 9.089, 5.604], [9.963, 3.605, 4.619], [5.586, 2.993, 8.1], [0.098, 6.091, 6.099], [1.225, 5.51, 8.679], [2.731, 2.09, 7.857]]}}, "structure_relaxed_by_dft": {"cubic_cell_side_angstrom": 10.585, "positions_angstrom": {"Al": [[0.265, 8.241, 9.728], [9.844, 1.232, 6.775], [6.269, 10.043, 1.02], [1.89, 10.146, 7.963], [7.606, 5.632, 5.774], [7.048, 1.819, 2.103], [5.716, 7.732, 7.09], [3.047, 8.968, 0.345], [8.702, 8.049, 6.468], [7.58, 6.024, 1.142], [1.242, 2.758, 2.454], [5.613, 7.745, 10.316], [9.085, 6.15, 8.737], [7.191, 2.5, 5.392], [1.729, 6.222, 0.961], [2.672, 7.202, 6.487], [1.349, 1.294, 5.312]], "N": [[2.227, 2.548, 6.288], [9.142, 7.98, 8.334], [0.648, 4.682, 5.277], [3.336, 7.108, 0.694], [5.655, 6.961, 8.696], [1.708, 9.444, 9.635], [7.887, 5.812, 10.006], [9.506, 2.198, 8.38], [0.697, 6.452, 9.978], [0.734, 10.576, 6.52], [10.175, 3.311, 2.955], [1.373, 9.168, 4.153], [4.187, 5.623, 3.116], [1.531, 1.499, 8.985], [0.769, 7.629, 6.373], [9.533, 9.01, 0.147], [6.025, 6.874, 1.364]], "O": [[6.165, 5.296, 4.878], [6.537, 1.825, 8.802], [2.471, 3.468, 3.716], [4.785, 9.181, 0.396], [2.088, 4.556, 1.564], [10.223, 3.425, 0.265], [10.059, 10.29, 2.567], [7.114, 7.473, 6.116], [2.084, 1.876, 1.197], [7.956, 0.385, 1.255], [3.777, 8.307, 3.083], [5.55, 9.479, 7.224], [2.482, 6.754, 4.758], [2.409, 5.943, 7.704], [4.504, 7.014, 5.961], [1.832, 9.856, 1.508], [8.44, 3.93, 5.206], [7.733, 5.413, 7.559], [4.245, 3.047, 1.839], [7.819, 3.193, 1.404], [4.291, 10.141, 4.996], [0.003, 0.843, 0.277], [8.996, 5.431, 1.915], [5.843, 4.276, 9.003], [1.269, 7.111, 2.407], [9.197, 6.454, 5.561], [5.639, 1.179, 1.129], [8.041, 1.329, 6.567], [9.376, 9.269, 5.455], [10.412, 5.54, 7.68], [3.397, 0.56, 7.449], [4.012, 2.815, 8.44], [6.02, 9.637, 2.778], [3.667, 4.648, 5.604], [3.796, 0.489, 2.706], [2.979, 8.897, 7.006], [5.968, 2.998, 6.551], [6.983, 8.963, 10.257], [1.371, 1.143, 3.561], [6.918, 1.91, 3.818], [8.296, 10.454, 8.651], [1.228, 3.9, 8.947], [3.433, 0.556, 0.005], [10.315, 2.147, 5.336]], "Si": [[7.986, 1.406, 8.276], [4.578, 9.846, 3.407], [4.625, 5.732, 4.855], [9.5, 10.423, 1.052], [0.176, 2.669, 9.444], [4.469, 6.89, 1.951], [2.251, 3.953, 5.347], [4.191, 9.956, 6.596], [1.051, 10.247, 2.888], [3.955, 1.451, 1.349], [3.4, 4.252, 2.503], [9.277, 3.855, 1.588], [6.664, 5.629, 8.854], [2.139, 7.747, 3.573], [8.405, 9.049, 9.466], [1.709, 0.605, 10.564], [0.397, 9.096, 5.594], [9.958, 3.613, 4.611], [5.586, 2.983, 8.113], [0.102, 6.096, 6.092], [1.22, 5.495, 8.678], [2.726, 2.104, 7.857]]}}, "run_times": ["melt and quench on the learned potential PET-MAD-S 1.6 (with VASP's single points, to correct its pressure), 6 runs (98 to 103 atoms): 3,475 to 7,009 s each on 4 vCPUs (AMD EPYC, Intel Xeon).", "r²SCAN+rVV10 relaxation in VASP, 6 runs (98 to 103 atoms): 217 to 721 s each on 16 vCPUs (AMD EPYC, Intel Xeon).", "r²SCAN response to a field in VASP, 4 runs (98 to 103 atoms): 490 to 1,828 s each on 16 vCPUs (AMD EPYC, Intel Xeon).", "r²SCAN+rVV10 force constants in VASP, 4 runs (98 to 103 atoms): 412 to 626 s each on 16 vCPUs (AMD EPYC).", "r²SCAN+rVV10 elastic constants in VASP, 6 runs (98 to 103 atoms): 525 to 1,063 s each on 16 vCPUs (AMD EPYC, Intel Xeon).", "HSE06 levels in VASP, 4 runs (98 to 103 atoms): 112 to 265 s each on 16 vCPUs (AMD EPYC, Intel Xeon).", "r²SCAN optical spectrum in VASP, 4 runs (98 to 103 atoms): 319 to 670 s each on 16 vCPUs (AMD EPYC, Intel Xeon)."]}